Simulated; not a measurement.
{"formula": "WO3", "space_group": "P2_1/c", "property": "electric field gradients and quadrupole couplings", "method": {"name": "r²SCAN", "program": "dft", "known_error": "In our tests on 74 crystals, 83 quadrupole couplings of various elements lay typically 10% from the measured ones, and within 25% four times in five, though small ones can be far off."}, "notes": ["The gradients are for atoms at rest. Vzz is the tensor's principal value of largest size. A coupling is the size of eQVzz/h, for the isotope's tabulated quadrupole moment Q (Stone, IAEA, INDC(NDS)-0833, 2021). A site's number counts its element's sites in the structure's order.", "Spin–orbit coupling is left out, which can move the gradients at and beside W. In our tests it moved some heavy elements' by next to nothing, and Bi's in Bi₂Se₃ by over half.", "We haven't compared a gradient at W1 and W2 with measurement, so the known error doesn't cover it.", "The remaining notes are on the crystal's structure and ground state.", "The gap in r²SCAN is typically 20 to 30% too narrow, by our tests."], "caution": "Some of these results are doubtful; see the notes after them.", "values": {"sites": {"W1": {"Vzz_1e21_V_per_m2": 15.3, "asymmetry": 0.74}, "W2": {"Vzz_1e21_V_per_m2": 15.7, "asymmetry": 0.87}, "O1": {"Vzz_1e21_V_per_m2": 3.66, "asymmetry": 0.56, "Vzz_axis": "at 20° to its shortest bond (to W)", "isotope": "17O", "quadrupole_coupling_size_MHz": 2.27, "highest_NQR_line_MHz": 0.646}, "O2": {"Vzz_1e21_V_per_m2": 2.46, "asymmetry": 0.39, "Vzz_axis": "at 24° to its shortest bond (to W)", "isotope": "17O", "quadrupole_coupling_size_MHz": 1.52, "highest_NQR_line_MHz": 0.445}, "O3": {"Vzz_1e21_V_per_m2": 2.24, "asymmetry": 0.15, "Vzz_axis": "at 18° to its shortest bond (to W)", "isotope": "17O", "quadrupole_coupling_size_MHz": 1.39, "highest_NQR_line_MHz": 0.415}, "O4": {"Vzz_1e21_V_per_m2": 5.6, "asymmetry": 0.11, "Vzz_axis": "at 19° to its shortest bond (to W)", "isotope": "17O", "quadrupole_coupling_size_MHz": 3.47, "highest_NQR_line_MHz": 1.04}, "O5": {"Vzz_1e21_V_per_m2": 5.64, "asymmetry": 0.09, "Vzz_axis": "at 19° to its shortest bond (to W)", "isotope": "17O", "quadrupole_coupling_size_MHz": 3.49, "highest_NQR_line_MHz": 1.05}, "O6": {"Vzz_1e21_V_per_m2": 3.32, "asymmetry": 0.42, "Vzz_axis": "at 13° to its shortest bond (to W)", "isotope": "17O", "quadrupole_coupling_size_MHz": 2.05, "highest_NQR_line_MHz": 0.597}}}, "structure": {"cell": {"a": 7.341, "b": 7.554, "c": 10.603, "beta": 133.12}, "sites": [["W", "4e", 0.0331, 0.0301, 0.2807], ["W", "4e", 0.4688, 0.5255, 0.7168], ["O", "4e", 0.0229, 0.2406, 0.7353], ["O", "4e", 0.2134, 0.0106, 0.9951], ["O", "4e", 0.2238, 0.0355, 0.5055], ["O", "4e", 0.2787, 0.5339, 0.2787], ["O", "4e", 0.2801, 0.5336, 0.7807], ["O", "4e", 0.5026, 0.7405, 0.2206]], "relaxed_in": "r²SCAN", "starting_structure": "a measured one from the Crystallography Open Database"}, "ground_state": {"method": "r²SCAN", "program": "dft", "energy_above_hull_meV_per_atom": 0, "magnetic_order": "none"}, "notes_on_the_results": {"notes": ["By Löwdin's projections, O1's p orbital along the axis of Vzz holds 1.56 electrons, and the two across it 1.64 each on average; O4's p orbital along the axis of Vzz holds 1.54 electrons, and the two across it 1.68 each on average; O5's p orbital along the axis of Vzz holds 1.54 electrons, and the two across it 1.68 each on average. These counts move charge from anions to cations, so they compare only between sites with like neighbours, and to about 0.03 electron. In our tests an imbalance of under 0.2 electron followed the gradient poorly.", "Where the asymmetry is near 1, Vzz's sign and axis say little."]}, "run_times": {"this_property": ["r²SCAN single point with electric field gradients (32 atoms, 96 k-points): 12 s on 16 vCPUs (AMD EPYC).", "r²SCAN single point (32 atoms, 96 k-points): 20 s on 16 vCPUs (AMD EPYC).", "Together these used 8.5 vCPU-minutes."]}}